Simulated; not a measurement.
{"formula": "CuPtGaO4", "space_group": "Imma", "property": "lattice thermal conductivity", "of": {"temperature_K": 300}, "method": {"name": "the phonons' Boltzmann equation with three-phonon, four-phonon and isotope scattering, and wave-like tunnelling between branches, on forces from r²SCAN", "program": "The DFT code, phono3py 4.13 and FourPhonon 1.3, with our own scripts for the force constants", "known_error": "In our test of r²SCAN near 300 K on 44 crystals that are bonded in three dimensions, it lay typically 13% above single crystals' measured values and 50% above polycrystals', and one in ten was off by a factor of 2."}, "notes": ["The crystal is taken as perfectly ordered, and any mixing of its elements on one kind of site, as in a solid solution, would usually lower the conductivity, and greatly if their masses differ widely.", "The conductivity is a mean over directions, for the perfect lattice as it is at 0 K, whether or not that survives to this temperature.", "The force constants were fitted to the forces in 100 randomly displaced supercells, with Born charges found by perturbation theory with r²SCAN.", "The strongest bonds set the cubic forces' share, which says little of a loosely held atom.", "The carriers' medians are weighted by the heat that each mode carries, and that of the free path needn't be the product of the other two. These medians follow whichever modes still carry the heat, so more scattering can raise them.", "Branches are counted from the lowest at each wavevector.", "The phonons' mesh has 630 wavevectors, and a listed mode's share of the heat is that of all its equivalent wavevectors together. The modes nearest Γ also stand for the longer waves that the mesh misses, so their shares, and those of the lowest frequencies, depend on the mesh.", "Tunnelling between branches is in the conductivity, and is left out of the shares of the heat and of the medians.", "Wavevectors q are in the reciprocal axes of the conventional cell.", "The values leave out spin–orbit coupling.", "The remaining notes are on the crystal's structure and ground state.", "r²SCAN binds monovalent Cu in oxides too weakly against divalent Cu and the metal, by about 0.1 eV for each Cu atom in our test against measurement. So it makes Cu₂O unstable against CuO and Cu, though the real one is stable.", "r²SCAN puts Cu's and Ag's filled d levels too high, so such a compound's gap is typically 0.8 to 1.5 eV too narrow, and can close."], "values": {"conductivity_W_per_m_K": 7.3, "conductivity_by_axis_W_per_m_K": {"a": 6.8, "b": 8.4, "c": 6.6}, "isotopically_pure_conductivity_W_per_m_K": 7.3, "conductivity_in_100_nm_grains_W_per_m_K": 4.6, "conductivity_by_axis_within_one_100_nm_grain_W_per_m_K": {"a": 4.5, "b": 5.4, "c": 3.8}, "frequency_below_which_heat_is_carried_in_100_nm_grains_cm-1": {"50%": 70, "90%": 304}, "percent_of_heat_by_the_lowest_three_branches_in_100_nm_grains": 62, "lattice_thermal_diffusivity_mm2_per_s": 2.5, "isochoric_heat_capacity_MJ_per_m3_K": 2.9, "heat_carriers": {"median_free_path_nm": 55, "median_speed_km_per_s": 2.6, "median_lifetime_ps": 17, "percent_of_heat_capacity_that_carries_half_the_heat": 0.77}, "frequency_below_which_heat_is_carried_cm-1": {"50%": 53, "90%": 181}, "percent_of_heat_by_frequency_cm-1": {"0 to 50": 46, "50 to 100": 30, "100 to 150": 6, "150 to 200": 10, "200 to 250": 1, "250 to 300": 1, "300 to 350": 1, "350 to 400": 1, "over 400": 4}, "percent_of_heat_by_branch": {"1": 28, "2": 33, "3": 15, "4": 0, "5": 0, "6": 0, "7 to 42": 23}, "modes_that_carry_the_most_heat": [{"branch": 2, "at": "q = (0, 0, 1/5)", "equivalent_wavevectors": 2, "frequency_cm-1": 24, "speed_km_per_s": 3.0, "lifetime_ps": 170, "percent_of_heat": 3.7}, {"branch": 2, "at": "q = (0, 1/7, 0)", "equivalent_wavevectors": 2, "frequency_cm-1": 24, "speed_km_per_s": 3.1, "lifetime_ps": 130, "percent_of_heat": 2.9}, {"branch": 2, "at": "q = (1/9, 0, 0)", "equivalent_wavevectors": 2, "frequency_cm-1": 18, "speed_km_per_s": 2.9, "lifetime_ps": 190, "percent_of_heat": 2.8}, {"branch": 1, "at": "q = (1/9, 1/7, 1/5)", "equivalent_wavevectors": 8, "frequency_cm-1": 32, "speed_km_per_s": 2.6, "lifetime_ps": 45, "percent_of_heat": 2.2}, {"branch": 3, "at": "q = (1/9, 1/7, 0)", "equivalent_wavevectors": 4, "frequency_cm-1": 53, "speed_km_per_s": 5.3, "lifetime_ps": 20, "percent_of_heat": 2.1}, {"branch": 3, "at": "q = (0, 1/7, 0)", "equivalent_wavevectors": 2, "frequency_cm-1": 45, "speed_km_per_s": 5.8, "lifetime_ps": 26, "percent_of_heat": 2.1}, {"branch": 2, "at": "q = (1/9, 0, 1/5)", "equivalent_wavevectors": 4, "frequency_cm-1": 27, "speed_km_per_s": 2.7, "lifetime_ps": 74, "percent_of_heat": 2.1}, {"branch": 2, "at": "q = (1/9, 1/7, 0)", "equivalent_wavevectors": 4, "frequency_cm-1": 30, "speed_km_per_s": 2.9, "lifetime_ps": 62, "percent_of_heat": 2.1}], "heat_capacity_weighted_anharmonic_linewidth_percent_of_frequency": 2.3, "cubic_forces_at_classical_thermal_displacements_percent_of_harmonic": 16, "four_phonon_percent_of_heat_carrying_phonons_scattering": 14, "tunnelling_percent_of_conductivity": 5}, "structure": {"cell": {"a": 5.892, "b": 6.158, "c": 8.517}, "sites": [["Cu", "4e", 0, 0.25, 0.6358], ["Pt", "4a", 0, 0, 0], ["Ga", "4c", 0.25, 0.25, 0.25], ["O", "8h", 0, 0.033, 0.239], ["O", "8i", 0.2281, 0.25, 0.0141]], "relaxed_in": "r²SCAN", "starting_structure": "a calculated one from the Alexandria database"}, "ground_state": {"method": "r²SCAN", "program": "dft", "energy_above_hull_meV_per_atom": 76, "magnetic_order": "none"}, "notes_on_the_results": {"notes": ["The conductivity would be 21% higher without four-phonon scattering, and unchanged in the relaxation-time approximation.", "Our own correction for the longest sound waves, which phono3py's mesh samples poorly, gives 14% of the conductivity.", "The grains' walls are taken to scatter every phonon. The conductivity in grains includes 0.35 W/(m K) of tunnelling, which was calculated again with the walls' scattering added to the modes' widths. The values by axis within one grain include tunnelling.", "Tunnelling isn't calculated again for the mean values without four-phonon scattering and with one isotope of each element, but is held at 0.35 W/(m K).", "By the fitted force constants, the lowest optical mode at Γ is 104 cm⁻¹, moving the atoms mostly along a, with 99% of its kinetic energy on Cu; and the lowest mode of the waves that double the cell, at q = (1/2, 0, 1/2), is 63 cm⁻¹, with 55% of its kinetic energy on Pt, 23% on Cu and 12% on O. A mode can be low because its atoms are heavy, so these shares needn't show which atom is held most loosely.", "A separate calculation of its harmonic spectrum, by frozen waves, found no imaginary mode at its own wavevectors."]}, "run_times": {"this_property": ["Drawing of randomly displaced supercells: 2 s on 4 vCPUs (AMD EPYC).", "r²SCAN single point, 104 runs: from 10 s (42 atoms, 36 k-points) to 1.9 min (70 atoms, 3×3×3 k-mesh) on 16 vCPUs, summing to 59 min.", "r²SCAN DFPT permittivity and Born charges with their ground state (14 atoms, 288 k-points, further k-points of its own for the field's response): 39 s on 16 vCPUs (AMD EPYC).", "phono3py and FourPhonon, phonon Boltzmann transport with three-phonon scattering and randomly sampled four-phonon processes, after a fit of force constants to given forces (14 atoms, 630 three-phonon q-points): 3.8 min on 16 vCPUs (Intel Xeon).", "Together these used 17 vCPU-hours."]}}